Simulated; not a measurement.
{"formula": "InTe", "space_group": "Fm-3m", "property": "surface energy and work function", "of": {"face": "(1 1 1)", "termination": "half a plane of In, with Te at 1.79 Å beneath it as cut"}, "method": {"name": "r²SCAN+rVV10 on a slab", "program": "dft", "known_error": "In our r²SCAN tests, work functions were 0.2 eV too low on average and up to 0.7 (37 faces of 16 crystals), and five elements' mean surface energies within 21% of measurement; compounds' are untested."}, "notes": ["The surface stress is rough: in our test on one face of a metal, it went from 0.8 to 1.9 N/m with the mesh and the thickness.", "The cut leaves half of one plane on each side, and a face that ends in a whole plane can have very different values.", "The cut breaks 18.1 In–Te (3.10 Å) bonds per nm², for the two new faces together.", "The slab is bare and stoichiometric. A learned potential (PET-OMat) chose its cut and starting positions, from which r²SCAN+rVV10 relaxed it. A reconstruction may have been missed, and no other thickness was tried.", "The values leave out spin–orbit coupling.", "The remaining notes are on the crystal's structure and ground state.", "The measured crystal that matches it was made under high pressure, and may be only metastable at normal pressure.", "A real form can lie above another if it is made at high pressure or temperature. DFT can also misrank two forms, as r²SCAN puts rutile above anatase, and hcp Co above bcc."], "caution": "The crystal's structure or ground state is in some doubt; see the notes after the results.", "structure": {"cell": {"a": 6.19}, "sites": [["In", "4a", 0, 0, 0], ["Te", "4b", 0.5, 0.5, 0.5]], "relaxed_in": "r²SCAN+rVV10", "starting_structure": "a measured one from the Crystallography Open Database", "slab": {"atoms": 16, "thickness_A": 14.3, "surface_cell": {"a": 4.38, "b": 7.58, "gamma": 90.0}}}, "values": {"surface_energy_J_per_m2": 0.4, "work_function_eV": 4.13, "tensile_surface_stress_averaged_over_directions_N_per_m": 0.8, "outer_atoms_move_out_from_slab_middle_A": {"In": -0.04}}, "ground_state": {"method": "r²SCAN+rVV10", "program": "dft", "energy_above_hull_meV_per_atom": 48, "magnetic_order": "none"}, "notes_on_the_results": {"notes": ["Another cut of this face gives 0.4 J/m², as the mean of its two sides.", "The remaining notes are on the crystal's structure and ground state.", "The crystal lies 48 meV per atom above another structure of this formula, one built by analogy with a form of InSe, in space group R3m."]}, "run_times": {"this_property": ["The learned potential PET-OMat, first guess at the structure, which DFT may not use (2 atoms): 9 s on 4 vCPUs (Intel Xeon).", "The learned potential PET-OMat, screening and relaxations of candidate slabs, 3 runs (at most 112 atoms): from 26 s (1 face) to 2.3 min (8 faces) on 16 vCPUs (AMD EPYC), summing to 3.2 min.", "r²SCAN+rVV10 relaxation in a fixed cell, 5 runs (cell with vacuum): from 28 s (10 atoms, 81 k-points, 3 steps) to 3.5 min (28 atoms, 30 k-points, 4 steps) on 16 vCPUs, summing to 7.1 min.", "r²SCAN+rVV10 single point, 7 runs: from 20 s (2 atoms, 3,211 k-points) to 52 s (4 atoms, 1,976 k-points) on 4 vCPUs (AMD EPYC), summing to 3.4 min.", "r²SCAN+rVV10 single point, 3 runs (cell with vacuum): from 14 s (14 atoms, 117 k-points) to 1.9 min (28 atoms, 63 k-points) on 16 vCPUs (AMD EPYC), summing to 2.8 min.", "Together these used 3.7 vCPU-hours.", "These runs were for 5 cuts of its faces together."]}}